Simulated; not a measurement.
{"formula": "BiGa3(BO3)4", "space_group": "R32", "property": "lattice thermal conductivity", "of": {"temperature_K": 300}, "method": {"name": "the phonons' Boltzmann equation with three-phonon, four-phonon and isotope scattering, and wave-like tunnelling between branches, on forces from r²SCAN", "program": "The DFT code, phono3py 4.13 and FourPhonon 1.3, with our own scripts for the force constants", "known_error": "In our test of r²SCAN near 300 K on 44 crystals that are bonded in three dimensions, it lay typically 13% above single crystals' measured values and 50% above polycrystals', and one in ten was off by a factor of 2."}, "notes": ["The crystal is taken as perfectly ordered, and any mixing of its elements on one kind of site, as in a solid solution, would usually lower the conductivity, and greatly if their masses differ widely.", "The conductivity is a mean over directions, for the perfect lattice as it is at 0 K, whether or not that survives to this temperature.", "The force constants were fitted to the forces in 70 randomly displaced supercells, with Born charges found by perturbation theory with r²SCAN.", "The strongest bonds set the cubic forces' share, which says little of a loosely held atom.", "The carriers' medians are weighted by the heat that each mode carries, and that of the free path needn't be the product of the other two. These medians follow whichever modes still carry the heat, so more scattering can raise them.", "Branches are counted from the lowest at each wavevector.", "The phonons' mesh has 375 wavevectors, and a listed mode's share of the heat is that of all its equivalent wavevectors together. The modes nearest Γ also stand for the longer waves that the mesh misses, so their shares, and those of the lowest frequencies, depend on the mesh.", "Tunnelling between branches is in the conductivity, and is left out of the shares of the heat and of the medians.", "An element's sites are numbered in the order in which the structure lists them.", "Wavevectors q are in the reciprocal axes of the conventional cell.", "The vibrations are calculated without spin–orbit coupling, which can shift them with such heavy atoms.", "The remaining notes are on the crystal's structure and ground state.", "With spin–orbit coupling a gap in r²SCAN is usually too narrow, so it needn't be nearer the real one than the gap without."], "structure": {"cell": {"a": 9.512, "c": 7.479}, "sites": [["Bi", "3a", 0, 0, 0], ["Ga", "9d", 0.5529, 0, 0], ["B", "3b", 0, 0, 0.5], ["B", "9e", 0.4455, 0, 0.5], ["O", "9e", 0.5905, 0, 0.5], ["O", "9e", 0.8545, 0, 0.5], ["O", "18f", 0.0285, 0.2165, 0.1867]], "relaxed_in": "r²SCAN", "starting_structure": "a calculated one from the Alexandria database"}, "values": {"conductivity_W_per_m_K": 6.0, "conductivity_by_axis_W_per_m_K": {"a": 5.7, "b": 5.7, "c": 6.5}, "isotopically_pure_conductivity_W_per_m_K": 6.0, "conductivity_in_100_nm_grains_W_per_m_K": 4.5, "conductivity_by_axis_within_one_100_nm_grain_W_per_m_K": {"a": 4.4, "b": 4.4, "c": 4.6}, "frequency_below_which_heat_is_carried_in_100_nm_grains_cm-1": {"50%": 98, "90%": 244}, "percent_of_heat_by_the_lowest_three_branches_in_100_nm_grains": 46, "lattice_thermal_diffusivity_mm2_per_s": 2.2, "isochoric_heat_capacity_MJ_per_m3_K": 2.68, "heat_carriers": {"median_free_path_nm": 18, "median_speed_km_per_s": 2.5, "median_lifetime_ps": 8.8, "percent_of_heat_capacity_that_carries_half_the_heat": 1.8}, "frequency_below_which_heat_is_carried_cm-1": {"50%": 74, "90%": 215}, "percent_of_heat_by_frequency_cm-1": {"0 to 50": 24, "50 to 100": 37, "100 to 150": 20, "150 to 200": 6, "200 to 250": 5, "250 to 300": 2, "300 to 350": 2, "over 350": 4}, "percent_of_heat_by_branch": {"1": 21, "2": 22, "3": 14, "4": 8, "5": 8, "6": 8, "7 to 60": 18}, "modes_that_carry_the_most_heat": [{"branch": 2, "at": "q = (1/5, 0, 0)", "equivalent_wavevectors": 6, "frequency_cm-1": 31, "speed_km_per_s": 3.8, "lifetime_ps": 35, "percent_of_heat": 5.2}, {"branch": 1, "at": "q = (1/5, 0, 0)", "equivalent_wavevectors": 6, "frequency_cm-1": 25, "speed_km_per_s": 3.0, "lifetime_ps": 45, "percent_of_heat": 4.2}, {"branch": 3, "at": "q = (0, 0, 1/5)", "equivalent_wavevectors": 2, "frequency_cm-1": 54, "speed_km_per_s": 5.0, "lifetime_ps": 38, "percent_of_heat": 4.1}, {"branch": 2, "at": "q = (1/5, 0, 1/5)", "equivalent_wavevectors": 6, "frequency_cm-1": 44, "speed_km_per_s": 3.0, "lifetime_ps": 43, "percent_of_heat": 3.9}, {"branch": 3, "at": "q = (1/5, 0, 0)", "equivalent_wavevectors": 6, "frequency_cm-1": 58, "speed_km_per_s": 5.3, "lifetime_ps": 12, "percent_of_heat": 3.4}, {"branch": 3, "at": "q = (0, 1/5, 1/5)", "equivalent_wavevectors": 6, "frequency_cm-1": 72, "speed_km_per_s": 4.4, "lifetime_ps": 14, "percent_of_heat": 2.7}, {"branch": 1, "at": "q = (0, 1/5, 1/5)", "equivalent_wavevectors": 6, "frequency_cm-1": 42, "speed_km_per_s": 2.5, "lifetime_ps": 27, "percent_of_heat": 1.8}, {"branch": 1, "at": "q = (1/5, 0, 1/5)", "equivalent_wavevectors": 6, "frequency_cm-1": 34, "speed_km_per_s": 2.4, "lifetime_ps": 30, "percent_of_heat": 1.8}], "heat_capacity_weighted_anharmonic_linewidth_percent_of_frequency": 1.6, "cubic_forces_at_classical_thermal_displacements_percent_of_harmonic": 12, "four_phonon_percent_of_heat_carrying_phonons_scattering": 7, "tunnelling_percent_of_conductivity": 8}, "ground_state": {"method": "r²SCAN", "program": "dft", "energy_above_hull_meV_per_atom": 8, "magnetic_order": "none"}, "notes_on_the_results": {"notes": ["The conductivity would be 8% higher without four-phonon scattering, and unchanged in the relaxation-time approximation.", "Our own correction for the longest sound waves, which phono3py's mesh samples poorly, gives 13% of the conductivity.", "The grains' walls are taken to scatter every phonon. The conductivity in grains includes 0.50 W/(m K) of tunnelling, which was calculated again with the walls' scattering added to the modes' widths. The values by axis within one grain include tunnelling.", "Tunnelling isn't calculated again for the mean values without four-phonon scattering and with one isotope of each element, but is held at 0.50 W/(m K).", "By the fitted force constants, the lowest optical mode at Γ is 55 cm⁻¹, with 42% of its kinetic energy on Bi, 36% on O (16% on O3 and 15% on O1) and 20% on Ga; and the lowest mode of the waves that double the cell, at q = (1/2, 0, 1/2), is 55 cm⁻¹, with 74% of its kinetic energy on Bi, 13% on O (10% on O3) and 11% on Ga. A mode can be low because its atoms are heavy, so these shares needn't show which atom is held most loosely.", "A separate calculation of its harmonic spectrum, by frozen waves, found no imaginary mode at its own wavevectors.", "The remaining notes are on the crystal's structure and ground state.", "Without spin–orbit coupling, a wide gap in r²SCAN of an oxide of Bi is typically within about 10% of the measured edge of absorption."]}, "run_times": {"this_property": ["Drawing of randomly displaced supercells: 2 s on 4 vCPUs (Intel Xeon).", "r²SCAN single point, 60 runs: from 8 s (60 atoms, 2×2×2 k-mesh) to 17 s (100 atoms, 9 k-points) on 16 vCPUs, summing to 11 min.", "r²SCAN single point, 14 runs: from 14 s (80 atoms, 2 k-points) to 23 s (80 atoms, 4 k-points) on 4 vCPUs (AMD EPYC), summing to 4.5 min.", "r²SCAN DFPT permittivity and Born charges with their ground state (20 atoms, 54 k-points, further k-points of its own for the field's response): 14 s on 16 vCPUs (AMD EPYC).", "phono3py and FourPhonon, phonon Boltzmann transport with three-phonon scattering and randomly sampled four-phonon processes, after a fit of force constants to given forces (20 atoms, 375 three-phonon q-points): 4.5 min on 16 vCPUs (AMD EPYC).", "Together these used 4.5 vCPU-hours."]}}